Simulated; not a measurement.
{"formula": "NaPu4Br10", "space_group": "I4/m", "property": "orbital make-up of the electronic states", "method": {"name": "r²SCAN+U (U = 1 eV on Pu), with Löwdin's projections of the states", "program": "dft", "known_error": "We haven't tested it with a U on an f shell, and without a U another choice of orbitals often changes a share by 10 to 60% of itself, and typically moves a centre by 0.1 eV, or by 0.3 for an early metal's d and 0.7 for a metal's p."}, "notes": ["The DFT code projects the states on free atoms' orbitals, made orthogonal by Löwdin's method, and our own script averages over energy, so counts and shares are approximate.", "A shell's centre is the mean energy of the middle 80% of its filled states, over all its element's atoms, and its marks are the means around their 10% and 90% points. Its count includes its share of the bonds, so a formally empty shell has one too.", "Energies are from the Fermi level, and states are counted down to −12 eV, or −17 for Pu 6d and Br 4p. A shell may have gaps between its marks, so its centre is a mean and needn't be a level. Weight in a distant band can pull a mark far out, and the centre too.", "The U lowers the filled states of the shell that it acts on and raises the empty ones, so these figures depend on its size.", "In reality the 5f states of Pu are much changed by spin–orbit coupling and by correlation, which are left out, so their figures are only a rough guide.", "Densities of states are of both spins, and are converged to about 5%, except beside narrow peaks and in dips. Those at the Fermi level are averaged over about 0.1 eV, so beside a steep edge they take in its tail.", "The rest of the states lies in shells that aren't named, such as most elements' outer s, or in no orbital, as between the atoms. Most metals' empty p shells aren't projected on, so their neighbours' counts and shares take in part of that weight.", "The d shell of Pu is wide enough to take in part of the neighbours' states, so its weight in the filled states and at the Fermi level can be too high.", "These states are calculated without spin–orbit coupling, which would split Br 4p.", "The remaining notes are on the crystal's structure and ground state.", "In our tests, r²SCAN+U put plutonium's dihalides, Pu₂Cl₅ and Pu₂Br₅ 40 to 110 meV per atom below mixtures of the metal and the trihalide. That is doubtful, since a study of the phase diagram of Pu and PuCl₃ found no lower chloride (Los Alamos report LADC-5728).", "The ground state's moments on plutonium are the spins alone, without the orbital moments that spin–orbit coupling brings. The real moments on plutonium, and their order, may be quite different, and in many such metals they vanish.", "r²SCAN+U can choose the wrong magnetic order, or give one to a crystal that really has none."], "caution": "The crystal's structure or ground state is in some doubt; see the notes after the results.", "values": {"filled_shells": {"Pu 6d": {"electrons_per_atom": 1.3, "centre_eV": null, "lower_mark_eV": null, "upper_mark_eV": -4.0}, "Pu 5f": {"electrons_per_atom": 5.8, "centre_eV": -0.88, "lower_mark_eV": -1.5, "upper_mark_eV": -0.2}, "Br 4p": {"electrons_per_atom": 5.4, "centre_eV": -4.75, "lower_mark_eV": -5.8, "upper_mark_eV": -3.7}}, "states_at_the_fermi_level_per_eV_per_atom": 0.88, "mean_states_per_eV_per_atom_in_ranges_from_the_fermi_level": {"−1.5 to 0 eV": 1.02, "−0.3 to 0 eV": 0.65, "0 to 0.3 eV": 0.24, "0 to 1.5 eV": 0.26}, "shares_at_the_fermi_level_percent": {"Pu 5f": 97, "Br 4p": 2, "Pu 6d": 1, "the rest": 1}, "states_at_the_fermi_level_per_eV_per_atom_of_its_element": {"Pu 6d": 0.024, "Pu 5f": 3.2, "Br 4p": 0.023}}, "structure": {"cell": {"a": 11.499, "c": 7.273}, "sites": [["Na", "2a", 0, 0, 0], ["Pu", "8h", 0.2033, 0.3977, 0], ["Br", "4d", 0, 0.5, 0.25], ["Br", "16i", 0.0995, 0.2027, 0.2519]], "relaxed_in": "r²SCAN+U (U = 1 eV on Pu)", "starting_structure": "a calculated one from the Alexandria database"}, "ground_state": {"method": "r²SCAN+U", "program": "dft", "energy_above_hull_meV_per_atom": 0, "magnetic_order": "ferromagnetic", "kind_of_order_is_decided_in_this_method": false}, "notes_on_the_results": {"notes": ["Part of Pu 6d lies far down, among the s bands, which pull its lower mark down to −16.8 eV, and can pull its centre too, which comes out at −7.12 eV, so neither is given as a value.", "Within 1.5 eV of the Fermi level the density of states, per eV and atom and averaged over about 0.1 eV, is highest (3.38) at −1.20 eV. It stays above half of that from −1.28 to −1.07 eV. Unaveraged, it is under 0.002, as in a gap or a very light band, from about +0.18 to +0.93 eV.", "The remaining notes are on the crystal's structure and ground state.", "The magnetic order is undecided, since the lowest states are too close to rank with confidence.", "In its magnetic order, a distortion strains the crystal by up to 0.7%, which is averaged out in the structure that is given.", "The electrons with a U may settle in several states, and this is the lowest that a search found in this cell.", "The ground state's Fermi level lies about 0.1 eV below a gap of about 0.8 eV, with 1 hole between them for every 15 atoms.", "The crystal comes out as a metal with its U, which suits insulators: a U favours moments, and an order of charges or orbitals that would open a gap can be missed."]}, "run_times": {"this_property": ["r²SCAN+U single point with density of states (15 atoms, 150 k-points, 704-point k-mesh for the density of states, spin-polarised): 8.2 min on 16 vCPUs (Intel Xeon)."]}}